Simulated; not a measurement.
{"formula": "Y2PtAg", "space_group": "Pmc2_1", "property": "optical response and colour of a metal", "method": {"name": "r²SCAN", "program": "dft", "known_error": "In our tests on 21 metals, its reflectance near 633 nm missed the measured one by 4 percentage points in the median, but by 19 to 28 in copper, TiN and AuAl₂, and in an earlier test by 38 in VN."}, "notes": ["The spectrum is that of independent particles, without local fields or spin–orbit coupling. The free electrons' damping isn't calculated, but taken as 0.1 eV. The transitions between bands are smeared by 0.1 eV, and their lifetimes, which would smooth peaks and dips, are left out.", "A reflectance is a flat surface's at normal incidence, and the colour is that of its mirror reflection in daylight. They and ε are means over polarisations. The film is free-standing and has that mean ε, and the sunlight is AM1.5G. The sphere is far smaller than the wavelength, and a value for a range is a mean over photon energy.", "r²SCAN puts the filled d bands of Ag too high, so any transitions from them begin too low, in a true metal by some tenths of an eV.", "The lowest plasmon is taken as the first energy at which ε₁ rises through zero with an ε₂ under 2, or under 5 if that zero is sharp. The strongest peak of energy loss can lie far higher. Over 8 eV ε₁ often grazes zero, so the plasmon can be many eV wide, and another zero could have counted. Its energy hasn't been tested against measurement."], "structure": {"cell": {"a": 4.64, "b": 5.613, "c": 7.125}, "sites": [["Y", "2a", 0, 0.1216, 0], ["Y", "2b", 0.5, 0.4079, 0.3708], ["Pt", "2a", 0, 0.3905, 0.6443], ["Ag", "2b", 0.5, 0.0917, 0.718]], "relaxed_in": "r²SCAN", "starting_structure": "a calculated one, made by putting other elements into a structure from the Materials Project or the Crystallography Open Database and relaxing it with the learned potential PET-OMat"}, "values": {"unscreened_plasma_energy_of_free_electrons_eV": 3.29, "least_unscreened_plasma_energy_over_polarisations_eV": 2.84, "polarisation_of_plasmon_and_onset": "along c", "lowest_plasmon_eV": 11.99, "interband_onset_eV": null, "reflectance_percent": {"450 nm": 43, "550 nm": 47, "633 nm": 54, "650 nm": 55}, "permittivity_at_633_nm": {"ε1": -4.5, "ε2": 12}, "interband_ε2": {"0.5 eV": 78, "0.75 eV": 55, "1 eV": 38, "1.25 eV": 26, "1.5 eV": 18, "2 eV": 12, "3 eV": 8.2, "5 eV": 5.9}, "plasmonic_quality_−ε1/ε2_at_633_nm": 0.37, "colour_CIELAB": {"L*": 75, "a*": 4, "b*": 6, "C*": 7}, "sunlight_absorbed_by_an_opaque_piece_percent": 41, "daylight_through_a_10_nm_film_percent": 39, "width_of_hyperbolic_range_eV": 0.0, "absorption_of_a_small_sphere_in_water_um2_per_um3": {"400 to 700 nm": 24, "700 to 1350 nm": 6.4}, "mean_interband_ε2_from_800_to_2500_nm": 40}, "ground_state": {"method": "r²SCAN", "program": "dft", "energy_above_hull_meV_per_atom": 11, "magnetic_order": "none"}, "notes_on_the_results": {"notes": ["The free electrons' plasma energy is 3.29 eV (3.2 along a, 2.8 along b and 3.8 along c). The plasmon is given for light polarised along c, where the crystal conducts best. That polarisation's ε₁ first rises through zero at 3.68 eV, but with an ε₂ of 6.1 that is too damped to count as a plasmon. The lowest zero that is sharp, or has little loss, is the plasmon at 11.99 eV.", "Up to 8 eV, the mean ε₂ of the transitions between bands has a local peak of 5.6 at 6.0 eV. For light polarised along c, the ε₂ of the transitions between bands is already over 1 at 0.3 eV, the lowest energy that is looked at, so no onset is given. A clear window, in which it stays under 1 just above the plasmon, is looked for only where the plasmon lies under 5 eV.", "At 633 nm, by axis, ε is −3.0 + 7.8i along a, −4.3 + 14i along b and −6.2 + 15i along c. Depending on the polarisation, it reflects 48% along a, 55% along b and 59% along c, a contrast of 11 points.", "The absorption of a small sphere of it in water has no strong, clear peak between 0.5 and 5 eV, but rises to 83 μm² per μm³ by 5 eV. The sphere's plasmon needs ε₁ near −3.5 and a small ε₂.", "From 2.17 eV to 3.79 eV, ε₁ is negative for one polarisation and positive for another, and that is the widest of several such stretches. But to count as hyperbolic it has to be larger in size than ε₂ in both, and no such range is 0.05 eV wide. Within that stretch it comes nearest at 2.45 eV, where ε is 2.4 + 7.1i along a, −2.1 + 11i along b and −3.4 + 10i along c.", "The remaining notes are on the crystal's structure and ground state.", "The crystal lies 11 meV per atom above another structure of this formula, one built by analogy with a form of Nd₂PtAg, in space group P2_1/m."]}, "run_times": {"this_property": ["r²SCAN single point with independent-particle optics (8 atoms, 320 k-points, 160-point k-mesh for the optics, 143 bands, k·p interpolation between the k-points): 1.8 min on 4 vCPUs (AMD EPYC)."]}}